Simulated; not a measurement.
{"formula": "K2PbSnCl6", "space_group": "R3", "property": "relaxed structure and formation energy", "method": {"name": "r²SCAN+rVV10", "program": "dft"}, "notes": ["A learned potential took the relaxation's first steps, and DFT finished it. No distortion of lower symmetry was looked for, except any that an order of spins or orbitals brings, so the crystal may be unstable against one.", "The values with spin–orbit coupling rest on a further run, with no atom moved. All the others leave it out. In our tests on four compounds of Pb, formation energies lay 0.12 eV per atom below measured enthalpies on average without the coupling, and 0.03 below with it.", "The hull is built from a list of measured and predicted phases of these elements, in the same method. Most of those were relaxed by a learned potential and then loosely by DFT, which in a few left the potential's cell as it was.", "Without spin–orbit coupling, which lowers free atoms of Tl, Pb, Bi and Po, the cohesive energy is too high.", "A label such as K1 counts that element's sites, in the structure's order.", "The formation energy is relative to bcc K, fcc Pb, grey Sn and Cl₂ molecules.", "Our list of phases has no other structure of this formula, so none was compared.", "Without spin–orbit coupling, the gap in r²SCAN+rVV10 of a halide of Tl or Pb is typically about 10% too narrow.", "With spin–orbit coupling a gap in r²SCAN+rVV10 is usually too narrow, so it needn't be nearer the real one than the gap without."], "structure": {"cell": {"a": 7.818, "c": 17.817}, "sites": [["K", "3a", 0, 0, 0], ["K", "3a", 0, 0, 0.5006], ["Pb", "3a", 0, 0, 0.2287], ["Sn", "3a", 0, 0, 0.7281], ["Cl", "9b", 0.0708, 0.3768, 0.7987], ["Cl", "9b", 0.08, 0.7002, 0.3024]], "relaxed_in": "r²SCAN+rVV10", "before_relaxation": {"source": "a calculated one from the Alexandria database", "space_group": "R3", "cell": {"a": 7.73, "c": 19.507}, "sites": [["K", "3a", 0, 0, 0], ["K", "3a", 0, 0, 0.4988], ["Pb", "3a", 0, 0, 0.213], ["Sn", "3a", 0, 0, 0.712], ["Cl", "9b", 0.0694, 0.3552, 0.788], ["Cl", "9b", 0.0742, 0.7124, 0.2898]]}}, "values": {"formation_energy_eV_per_atom": -1.695, "energy_above_hull_meV_per_atom": 45, "cohesive_energy_eV_per_atom": 3.32, "band_gap_eV": 3.33, "gap_is_direct": false, "least_direct_gap_eV": 3.34, "density_g_per_cm3": 3.26, "volume_Å3_per_atom": 31.43, "magnetic_order": "none", "formation_energy_with_spin_orbit_eV_per_atom": -1.662, "band_gap_with_spin_orbit_eV": 2.56, "least_direct_gap_with_spin_orbit_eV": 2.59, "dimensions_of_bonding": 3, "is_polar": true, "nearest_neighbours_Å": {"Sn–Cl": 2.69, "Pb–Cl": 2.77, "K–Cl": 3.07}, "neighbours": {"K1": "6 Cl (3 at 3.11 and 3 at 3.20 Å)", "K2": "6 Cl (3 at 3.07 and 3 at 3.21 Å)", "Pb": "6 Cl (3 at 2.77 and 3 at 3.01 Å) [PbCl₆ octahedron, angles 81 to 102°]", "Sn": "6 Cl (3 at 2.69 and 3 at 2.99 Å)", "Cl1": "1 Pb at 2.77 Å, 1 Sn at 2.99 Å and 2 K at 3.07 and 3.20 Å", "Cl2": "1 Sn at 2.69 Å, 1 Pb at 3.01 Å and 2 K at 3.11 and 3.21 Å"}, "lowest_mixture_of_other_formulas": [{"formula": "KSn2Cl5", "space_group": "I4/mcm", "share_of_atoms": 0.4, "formation_energy_eV_per_atom": -1.514, "structure_is_from": "the Materials Project"}, {"formula": "K3PbCl5", "space_group": "Pnma", "share_of_atoms": 0.36, "formation_energy_eV_per_atom": -2.026, "structure_is_by_analogy": true}, {"formula": "KPb2Cl5", "space_group": "P2_1/c", "share_of_atoms": 0.24, "formation_energy_eV_per_atom": -1.688, "structure_is_from": "the Materials Project"}], "energy_above_that_mixture_meV_per_atom": 45}, "notes_on_the_results": {"notes": ["Through its 6 Cl, Pb shares corners with 6 Sn. Through its 6 Cl, Sn shares corners with 6 Pb. That count leaves out K.", "No moments survive from a start with parallel spins.", "The band gap is indirect, from Γ to a point near k = (0.08, 0.06, 0.23). At their nearest, the two edges' k-points lie 0.14 Å⁻¹ apart. The least direct gap lies at Γ. Here k is in the reciprocal axes of the conventional cell."], "on_the_method": {"known_error": "On compounds with a large volume per atom in our tests, it missed measured formation enthalpies by 0.06 eV per atom and volumes by 1.7% on average. Its competing phases and elements may have used any of our builds. Put on one zero, their energies agreed within 0.13 meV per atom in nine of ten, but about one magnetic run in fifty ended in another state."}}, "run_times": {"relaxation_and_ground_state": ["The learned potential PET-MAD, first guess at the structure, which DFT may not use (10 atoms): 10 s on 4 vCPUs (AMD EPYC).", "r²SCAN+rVV10 single point, 3 runs (10 atoms): from 6 s (3×3×3 k-mesh) to 16 s (5×5×5 k-mesh) on 4 vCPUs, summing to 31 s.", "r²SCAN+rVV10 relaxation, 2 runs (10 atoms, 3×3×3 k-mesh): 7 s (2 steps) and 18 s (10 steps) on 4 vCPUs (AMD EPYC).", "r²SCAN+rVV10 single point with band energies (10 atoms, 3×3×3 k-mesh, bands at 46 k-points): 8 s on 16 vCPUs (AMD EPYC).", "r²SCAN+rVV10 single point with band energies, 2 runs (10 atoms, 3×3×3 k-mesh): 7 s (bands at 15 k-points) and 13 s (bands at 18 k-points) on 4 vCPUs.", "r²SCAN+rVV10+SOC single point with band energies, 2 runs (10 atoms, 3×3×3 k-mesh): 7 s (bands at 10 k-points) and 7 s (with a search for the band edges over many further k-points) on 16 vCPUs (AMD EPYC).", "Together these used 12 vCPU-minutes."]}}